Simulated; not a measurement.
{"formula": "MnAs", "space_group": "P6_3/mmc", "property": "magnetocrystalline anisotropy and orbital moments", "method": {"name": "r²SCAN with spin–orbit coupling, in the projected form, by second variation, summed by tetrahedra, without the spins' canting", "program": "dft", "known_error": "On 20 ferromagnetic metals in our tests, given their measured structures and orders, it had the measured easy direction for 16 and the anisotropy constant within a factor of two for 10, but another order can reverse its sign. r²SCAN has no unique form for spins that can tilt. On 60 random magnets with small cells, in the DFT code but with smearing, older PAW data and coarser k-meshes, the spin–orbit part in its multicollinear form, which we trust less, differed from the projected form's by a median of 21%, and had the other sign for 6."}, "notes": ["The anisotropy is for 0 K, and includes the dipolar energy. We haven't tested the orbital moments against measurements.", "The remaining notes are on the crystal's structure and ground state.", "r²SCAN can give a metal moments that are too large, or that the real one lacks, and can choose the wrong order.", "r²SCAN's large moments on Mn made several metals' volumes over 5% too large in our tests."], "values": {"anisotropy_constant_MJ_per_m3": -0.5, "anisotropy_energy_meV_per_magnetic_atom": -0.11, "easy_plane_at_right_angles_to": "c", "direction_is_clear_of_the_k_point_error": true, "field_that_turns_it_out_of_the_plane_T": 1.0, "spin_magnetisation_T": 1.23, "orbital_moments_μB": {"spins along c": {"Mn": 0.013, "As": 0.007}, "spins along a": {"Mn": 0.022, "As": 0.007}}}, "measured": ["The measured direction of the moments is in the basal plane (quoted by Rungger and Sanvito, arXiv:cond-mat/0601574, 2006).", "The measured magnetocrystalline anisotropy constant is −1.2 MJ/m³, at 77 K, on a bulk sample (quoted by Wikberg et al., arXiv:1012.4717, 2010).", "A measured direction is that of the real order, which may not be the calculated one, and can change with temperature.", "Measured: magnetic anisotropy constant -0.575 MJ/m³ (single crystal, uniaxial K1, hard axis parallel to c, torque and magnetization measurements).", "Measured: saturation magnetisation 0.842 T (hexagonal).", "Measured: saturation magnetisation 0.842 T (298 K)."], "structure": {"cell": {"a": 3.749, "c": 5.72}, "sites": [["Mn", "2a", 0, 0, 0], ["As", "2c", "1/3", "2/3", 0.25]], "relaxed_in": "r²SCAN", "starting_structure": "a calculated one from the Materials Project"}, "ground_state": {"method": "r²SCAN", "program": "dft", "energy_above_hull_meV_per_atom": 0, "magnetic_order": "ferromagnetic"}, "notes_on_the_results": {"notes": ["Spin–orbit coupling is added to the collinear state by second variation. In r²SCAN the spin moments within atomic spheres are Mn 3.74, As −0.17 μB.", "The spins lie in the plane at right angles to c. Along c they cost 0.108 meV per magnetic atom more, so K = −0.50 MJ/m³, to within about 0.04 from the k-points and how they are summed.", "In meV per magnetic atom, the energy along a less that along c is made of −0.152 from spin–orbit coupling in second variation with smearing, −0.003 from removing the smearing and +0.047 from the dipolar fields between the atoms (without a sample's shape). Half the change in each element's spin–orbit energy is Mn −0.091, As −0.062. That splits what two elements cause together equally between them, and would add up to the first part if second order were exact.", "Orbital moments are means over a site's atoms, projected on orthogonalised (Löwdin) atomic orbitals, in second variation, and positive where parallel to the atom's spin.", "It counts as an easy plane, so no magnetic hardness is given.", "The dipolar part is summed over the spin density of the run without spin–orbit coupling. It leaves out each atom's field on itself, taking an atom to be all the points that lie nearest to it. With touching spheres as the atoms, it would be +0.044 meV per magnetic atom, in place of +0.047.", "In its projected form, r²SCAN sees the spin density only along the direction that is being tested, so a tilt of the spins away from that direction has no exchange field. Symmetry lets the spins cant when they lie along some of these directions. The projected form leaves out the energy of that canting, which can exceed the whole anisotropy, and reverse its sign.", "The finest k-mesh has 9,450 points. The directions' energies are summed on it by tetrahedra, which have no smearing but converge more slowly with the k-mesh. The density, the spin and orbital moments and the elements' shares have a Gaussian smearing of 0.1 eV. The PAW data and the cutoff, of 528 eV, are the defaults of the DFT code.", "The remaining notes are on the crystal's structure and ground state.", "The crystal's relaxation began in space group Pnma with 8 atoms in the primitive cell, and ended within 0.03 Å of the higher symmetry of space group P6_3/mmc."]}, "run_times": {"this_property": ["r²SCAN single point (8 atoms, 350 k-points, spin-polarised): 25 s on 4 vCPUs (Intel Xeon).", "NumPy and SciPy, dipolar sum over the spin density: 3 s on 4 vCPUs (Intel Xeon).", "r²SCAN single point with force-theorem magnetic anisotropy, continued from the converged state, 2 runs (8 atoms, 350 k-points, spin-polarised): 4.8 min (2,800-point k-mesh for the non-self-consistent bands) and 9.7 min (9,450-point k-mesh for the non-self-consistent bands) on 4 vCPUs (Intel Xeon).", "Together these used 60 vCPU-minutes."]}}